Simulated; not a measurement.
{"subject": "Segregation of Si in place of Cu to the coincidence interface of Al-terminated θ-CuAl2(001) with TiN(001)", "series": ["Guests in place of Cu at the coincidence interface of Al-terminated θ-CuAl2(001) with TiN(001), in which the guest changes", "Si in place of Cu at the interfaces of CuAl2 (θ phase), in which the other material or the faces that meet changes"], "method": "Plane-wave PAW r²SCAN, at a cutoff of 510 eV, with no spin–orbit coupling, zero-point energy or entropy. The periodic cell has 136 sites and one guest for every 0.72 nm² of the interface, 8.5 Å from its images. Its size is fixed, and its second interface, whose atoms are held, is 15.1 Å away across the CuAl2. The learned potential PET-MAD proposed forms at the interface from 14 starts. r²SCAN relaxed 1 of those forms, mostly the likeliest to be lowest. The perfect crystal, in a cell of 96 sites, was searched likewise. Throughout, the perfect crystal included, the guest replaces one Cu atom. It may prefer another sort of site, which isn't compared here. A guest beside a vacancy wasn't tried, and a large one may lie lower there. Nor was it tried on the sites of the TiN or inside that, where it may lie lower. Relaxations ran to 0.015 eV/Å, looser than the program's default, on 5 k-points with a Gaussian smearing of 0.25 eV. Each energy is a single point on 35 k-points, at a smearing of 0.15 eV, with a search for lower electronic states, extrapolated to no smearing. In those the program solves a few k-points and interpolates to the rest, which isn't its default, and the search's trials take a coarser mesh. The other cells' meshes are about as dense. The other methods are such single points on r²SCAN's lowest structures, scaled to their own volume of CuAl2: PBEsol (480 eV, lengths × 1.0011) and RPBE (480 eV, lengths × 1.0199). Neighbours are an element's atoms up to 1.25 times as far as its nearest. A Bader charge is left out where the program warned that the basins are ill-defined. A segregation energy is a form's energy less that of the guest's lowest form in the perfect crystal, so a negative one means that the interface binds it. Whether the guest would dissolve or precipitate isn't tested.", "known_errors": "In our tests on 6 cases at interfaces, twice the area moved the lowest segregation energy by 0.04 eV on average (8% of the mean size, and at most 0.11 eV), and the change in the work of separation by 0.07 eV on average (8% of the mean size, and at most 0.18 eV). Harder searches on other potentials found a form over 0.05 eV lower, in the bulk or at the interface, in none of 20 random cases, and on the faces in 4 of 20. None of those tests had a compound wire or SiO2. ", "lab_check": "Too few measurements could be compared to pass or fail our segregation energies at interfaces. Against the only one, a loosely measured enthalpy at Al's interface with Al₂O₃, r²SCAN bound the guest too weakly, by 57% of the measured size.", "clean_interface": {"method": "r²SCAN", "surface_cells_of_wire_and_partner": [1, 4], "angle_between_their_shortest_lattice_vectors_deg": 0.0, "wire_strain_percent": 0, "partner_principal_strains_percent": [0.3, 0.3], "wire_thickness_A": 15.1, "partner_thickness_A": 8.5, "wire_atoms_in_a_full_layer": 12, "wire_atoms_added_at_the_interface": 0, "wires_outer_layers": [{"atoms": 8, "spacing_from_the_partners_first_layer_A": 2.02}, {"atoms": 4, "spacing_from_the_partners_first_layer_A": 3.23}], "pairs_across_the_interface": {"Al-N": {"shortest_A": 1.96, "within_2.3_A": {"pairs_per_nm2": 11.1, "mean_A": 1.96}}, "Al-Ti": {"shortest_A": 2.92, "within_3.37_A": {"pairs_per_nm2": 44.4, "mean_A": 2.97}}, "Cu-N": {"shortest_A": 3.82}, "Cu-Ti": {"shortest_A": 3.28, "within_3.5_A": {"pairs_per_nm2": 5.6, "mean_A": 3.28}}}, "work_of_separation_J_m2": 1.68, "work_of_adhesion_against_a_perfect_face_J_m2": 1.68, "work_of_parting_one_layer_within_the_wire_J_m2": 2.53, "found_by": "learned potentials' searches over translations and the number of the wire's formula units, with the lowest forms relaxed in r²SCAN. The orientation and termination were chosen, and the interface was kept sharp."}, "in_the_perfect_crystal": [{"form": "in place of Cu", "r²SCAN": {"site_without_the_guest": {"neighbours": "2 Cu at a mean 2.40 Å and 8 Al at a mean 2.56 Å", "Voronoi_volume_A3": 12.1}, "guest_to_neighbours_A": {"Cu": [2.35, 2.36], "Al": [2.64, 2.64, 2.64, 2.64, 2.64, 2.64, 2.64, 2.64]}, "guest_Voronoi_volume_A3": 13.0, "largest_move_of_the_host_A": 0.09, "guest_Bader_charge_e": -2.14}}], "at_the_interface": [{"form": "in place of Cu, 2.2 Å from the plane", "such_places_per_nm2": 5.55, "r²SCAN": {"site_without_the_guest": {"neighbours": "8 Al at a mean 2.55 Å, 1 Cu at a mean 2.51 Å and 1 Ti at a mean 3.28 Å", "Voronoi_volume_A3": 13.1}, "guest_to_neighbours_A": {"Cu": [2.37], "Al": [2.52, 2.52, 2.53, 2.53, 2.72, 2.72, 2.72, 2.72]}, "guest_Voronoi_volume_A3": 13.9, "largest_move_of_the_host_A": 0.12, "segregation_energy_eV": 0.4}}], "lowest_form": {"segregation_energy_eV": {"r²SCAN": 0.4, "PBEsol": 0.38, "RPBE": 0.37}, "agreement": "The methods agree on the sign. In r²SCAN, PBEsol and RPBE the guest prefers the bulk. They span 0.03 eV, or 8% of the largest."}, "cohesion": {"method": "The cell is parted between its two materials by 13 Å of vacuum, with a dipole correction, and relaxed. The change in the work of separation is the guest's energy on the faces less that in its lowest form at the interface (Rice and Wang's measure), so a positive one strengthens it and a negative one embrittles it. This is ideal brittle parting, with no plasticity, and it matters only as far as the guest gathers there. r²SCAN relaxed 1 of the potential's forms on the faces. The two materials stay joined at the cell's second interface.", "lab_check": "This sort missed its lab check, of the sign of a guest's effect on adhesion. With the guest in the lowest form that counted on either face, r²SCAN (in some cases r²SCAN+rVV10) had the right sign in 12 of 13 cases where it lowers a measured adhesion, and in 6 of 11 where it raises one (3 of 11 before we found values on oxides' faces unsound, and stopped counting them). With the guest kept on the wire's face those were 9 of 13 and 9 of 11. Most of the measurements are loose, and a bare face can be far more reactive than a real one.", "with_the_guest_on_the_face_of_the_wire": {"form": "in place of Cu, 0.7 Å beneath the outermost plane of the face of CuAl2, though open to the vacuum", "r²SCAN": {"site_without_the_guest": {"neighbours": "8 Al at a mean 2.54 Å and 1 Cu at a mean 2.46 Å", "Voronoi_volume_A3": 13.7}, "guest_to_neighbours_A": {"Cu": [2.5], "Al": [2.56, 2.56, 2.56, 2.56, 2.77, 2.77, 2.77, 2.77]}, "largest_move_of_the_host_A": 0.19, "change_in_work_function_eV": -0.06, "segregation_energy_eV": 0.03}, "change_in_work_of_separation_eV_per_guest": {"r²SCAN": -0.38, "PBEsol": -0.34, "RPBE": -0.34}, "at_this_coverage": {"r²SCAN": {"J_m2": -0.08, "percent_of_the_clean_work": -5.0}}, "agreement": "The methods agree on the sign. In r²SCAN, PBEsol and RPBE it lowers the work of this parting, which may not be the easiest. They span 0.04 eV, or 11% of the largest."}, "with_the_guest_on_the_face_of_the_other_material": "No form there counted, so there's no value, though that parting may be the easier one."}, "structure": {"about": "The lowest form at the interface, relaxed in r²SCAN, in Å, from the guest outwards. The interface is normal to z.", "cell": [[6.001, 6.001, 0.0], [-6.001, 6.001, 0.0], [0.0, 0.0, 23.593]], "atoms": "Si 0.00 0.00 0.00; Cu 0.00 0.00 -2.37; Al 1.50 1.54 1.33; Al 1.52 -1.52 1.33; Al -1.53 1.50 1.33; Al -1.52 -1.52 1.33; Al 0.96 -2.15 -1.36; Al -0.97 2.15 -1.35; Al 2.15 0.97 -1.35; Al -2.15 -0.96 -1.35; Ti 0.00 0.00 3.41; N 1.50 -1.50 3.29; N 1.50 1.50 3.29; N -1.51 1.50 3.29; N -1.51 -1.50 3.29; Cu 3.00 -3.00 0.10; Cu 3.00 3.00 0.10; Al 0.95 3.94 -1.29; Al -0.96 -3.94 -1.28; Al 3.94 -0.95 -1.29; Al -3.94 0.96 -1.29; Al -0.95 -2.04 -3.65; Al 0.95 2.04 -3.65; Al 2.04 -0.95 -3.65; Al -2.04 0.96 -3.65; Ti 2.98 0.00 3.38; Ti -0.01 -2.99 3.38; Ti 0.00 2.99 3.38; Ti -2.99 0.00 3.38; Al 4.42 1.42 1.31; Al 1.42 -4.42 1.31; Cu 0.00 0.00 -4.83; Al -4.44 -1.43 1.32; Al -1.44 4.44 1.32; Cu 3.00 -3.00 -2.44; Cu -3.00 -3.00 -2.44; Ti 3.00 -3.00 3.40; Ti 3.00 3.00 3.40; N 0.00 0.00 5.44; Al -3.96 -0.95 -3.65; Al 3.96 0.96 -3.65; Al -0.96 3.96 -3.65; Al 0.96 -3.96 -3.65; N 4.49 1.50 3.28; N 1.49 -4.50 3.28; N 4.50 -1.50 3.28; N 1.50 4.50 3.28; Ti 1.50 -1.50 5.42; Ti 1.50 1.51 5.42; Ti -1.51 1.51 5.42; Ti -1.51 -1.50 5.42; Cu 6.00 0.00 0.12; N 3.00 0.00 5.44; N 0.00 3.00 5.44; N 0.00 -3.00 5.44; N -3.00 0.00 5.44; Cu -3.00 -3.00 -4.85; Cu 3.00 -3.00 -4.85; Cu 0.00 -6.00 -2.39; Al 2.04 0.96 -6.06; Al -0.96 2.04 -6.06; Al -2.03 -0.96 -6.06; Al 0.96 -2.03 -6.06; Ti 6.00 0.00 3.39; N 3.00 -3.00 5.45; N 3.00 3.00 5.44; Ti 4.50 1.50 5.41; Ti 1.49 -4.50 5.41; Ti 4.50 -1.50 5.41; Ti 1.49 4.51 5.41; Cu 0.00 0.00 -7.24; Al -0.96 -3.96 -6.05; Al -3.96 0.96 -6.05; Al 3.96 -0.96 -6.05; Al 0.96 3.96 -6.05; Ti 0.00 0.00 7.55; Cu 0.00 -6.00 -4.82; N 1.50 -1.50 7.58; N -1.50 -1.50 7.58; N -1.50 1.50 7.58; N 1.50 1.50 7.58; N 6.00 0.00 5.44; Ti 0.00 3.00 7.55; Ti -3.00 0.00 7.55; Ti 0.00 -3.00 7.55; Ti 3.00 0.00 7.55; Cu -3.00 -3.00 -7.25; Cu -3.00 3.00 -7.25; Ti -3.00 -3.00 7.55; Ti 3.00 -3.00 7.55; Al -0.95 -2.04 -8.45; Al 0.95 2.05 -8.45; Al 2.05 -0.95 -8.45; Al -2.05 0.95 -8.45; N -1.50 -4.50 7.58; N 4.50 -1.50 7.58; N -4.50 1.50 7.58; N 1.50 4.50 7.58; Al -3.96 -0.96 -8.45; Al 3.96 0.96 -8.45; Al 0.96 -3.96 -8.45; Al -0.96 3.96 -8.45; Cu -6.00 0.00 -7.23; Cu 0.00 0.00 -9.63; Ti 0.00 -6.00 7.55; N 0.00 0.00 9.64; Ti -1.51 -1.49 9.66; Ti -1.49 1.51 9.66; Ti 1.49 -1.51 9.66; Ti 1.51 1.49 9.66; N -3.00 0.00 9.62; N 0.00 -3.00 9.62; N 0.00 3.00 9.62; N 3.00 0.00 9.62; Cu -3.00 -3.00 -9.64; Cu 3.00 -3.00 -9.64; N -3.00 -3.00 9.64; N -3.00 3.00 9.64; Ti -1.49 -4.49 9.66; Ti -4.49 1.49 9.66; Ti 4.49 -1.49 9.66; Ti 1.49 4.49 9.66; Al -2.00 -0.99 -10.84; Al 1.00 -2.00 -10.84; Al -0.99 2.01 -10.84; Al 2.01 1.00 -10.84; Cu 0.00 -6.00 -9.63; N -6.00 0.00 9.64; Cu 0.00 0.00 11.56; Al -0.99 -3.99 -10.84; Al -3.99 1.00 -10.84; Al 1.00 4.00 -10.84; Al 4.00 -0.99 -10.84; Cu -3.00 -3.00 11.56; Cu -3.00 3.00 11.56; Cu -6.00 0.00 11.56"}, "run_times": ["relaxations with the learned potential PET-MAD, which propose the guest's sites, 3 runs (96 to 136 atoms): 59 to 124 s each on 16 vCPUs (AMD EPYC, Intel Xeon).", "r²SCAN relaxation, 8 runs (96 to 136 atoms): 94 to 1,677 s each on 8 vCPUs (AMD EPYC, Intel Xeon).", "r²SCAN single point, with a search for lower electronic states, in the DFT code, 2 runs (96 atoms): 359 to 544 s each on 8 vCPUs (AMD EPYC, Intel Xeon).", "PBEsol stresses of the perfect crystal, for its lattice, in the DFT code (6 atoms): 51 s on 16 vCPUs (AMD EPYC).", "PBEsol single point, with a search for lower electronic states, in the DFT code, 2 runs (96 atoms): 186 to 436 s each on 8 vCPUs (Intel Xeon).", "RPBE stresses of the perfect crystal, for its lattice, in the DFT code (6 atoms): 49 s on 16 vCPUs (AMD EPYC).", "RPBE single point, with a search for lower electronic states, in the DFT code, 2 runs (96 atoms): 235 to 282 s each on 8 vCPUs (AMD EPYC, Intel Xeon).", "r²SCAN single point, with a search for lower electronic states, in the DFT code, 3 runs (136 atoms): 781 to 906 s each on 16 vCPUs (AMD EPYC, AMD EPYC 9755).", "PBEsol single point, with a search for lower electronic states, in the DFT code, 3 runs (136 atoms): 371 to 395 s each on 16 vCPUs (AMD EPYC, Intel Xeon).", "RPBE single point, with a search for lower electronic states, in the DFT code, 3 runs (136 atoms): 338 to 673 s each on 16 vCPUs (AMD EPYC).", "r²SCAN single point, with a search for lower electronic states, in the DFT code (136 atoms): 48 s on one H200.", "PBEsol single point, with a search for lower electronic states, in the DFT code (136 atoms): 27 s on one H200.", "RPBE single point, with a search for lower electronic states, in the DFT code (136 atoms): 24 s on one H200."]}